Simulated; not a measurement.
{"formula": "La2Hf2O7", "space_group": "Cmc2_1", "property": "second-order optical susceptibility", "method": {"name": "r²SCAN perturbation theory to third order, for the electrons at low frequency with the ions held", "program": "The DFT code, with our own scripts for the figures over directions", "known_error": "In our tests on 17 crystals with gaps over 1.5 eV in r²SCAN, a main entry was typically 15% from the one measured with infrared light and at worst 3 times it, in NaNO₂, and small entries were far rougher."}, "notes": ["The response has local fields but no excitons, and keeps r²SCAN's own gap, which is about 4.5 eV on its k-mesh, though a mesh can miss the band edges.", "d is half of χ⁽²⁾, in Voigt's notation with x, y and z along a, b and c. Symmetry, and Kleinman's at low frequency, gives the entries that aren't listed, and all change sign in the inverted crystal.", "A powder's d is Kurtz and Perry's root mean square over orientations, which ignores phase matching. The largest d is a size, without its sign.", "Miller's ratio is the powder's d over the cube of the mean linear susceptibility.", "The values leave out spin–orbit coupling.", "The remaining notes are on the crystal's structure and ground state.", "The gap in r²SCAN is typically 20 to 30% too narrow, by our tests."], "structure": {"cell": {"a": 4.076, "b": 27.328, "c": 5.754}, "sites": [["La", "4a", 0, 0.0572, 0], ["La", "4a", 0, 0.215, 0.4316], ["Hf", "4a", 0, 0.3418, 0.4513], ["Hf", "4a", 0, 0.446, 0.9676], ["O", "4a", 0, 0.0426, 0.4453], ["O", "4a", 0, 0.1495, 0.9508], ["O", "4a", 0, 0.2842, 0.6791], ["O", "4a", 0, 0.2911, 0.1886], ["O", "4a", 0, 0.39, 0.7403], ["O", "4a", 0, 0.4104, 0.2729], ["O", "4a", 0, 0.4866, 0.6432]], "relaxed_in": "r²SCAN", "starting_structure": "a guess, made by putting other elements into another crystal's structure, and relaxing or resizing it with learned potentials"}, "values": {"powder_d_pm_per_V": 0.46, "largest_d_with_pump_and_harmonic_polarised_alike_pm_per_V": 0.94, "light_polarised_for_that_d": "along c", "d_pm_per_V": {"d33": 0.94, "d32": -0.44, "d31": -0.32}, "refractive_indices_for_light_polarised": {"along a": 2.101, "along b": 2.055, "along c": 2.062}, "miller_ratio_pm_per_V": 0.013}, "ground_state": {"method": "r²SCAN", "program": "dft", "energy_above_hull_meV_per_atom": 64, "magnetic_order": "none"}, "notes_on_the_results": {"notes": ["The remaining notes are on the crystal's structure and ground state.", "The crystal lies 64 meV per atom above another structure of this formula, one from the Materials Project in space group Fd-3m."]}, "run_times": {"this_property": ["r²SCAN DFPT Raman tensors and χ⁽²⁾ with their ground state (22 atoms, 15 k-points, 40-point k-mesh for the density and further k-points of its own for the field's response): 4.1 min on 16 vCPUs (AMD EPYC)."]}}